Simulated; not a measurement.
{"step": "Si–H → bare Si + H in a nearby bond, in a cell of charge +1", "site": "a dangling bond on Si, backed by two Si and one O", "place": "0.5 Å into the Si from interface 4, the lower (001) face of Si under SiO₂", "stack": "HfO₂/SiO₂ on Si(001)", "series": ["H that leaves one passivated site, to end in a nearby bond (at H114, a dangling bond on Si, backed by two Si and one O) in a stack of HfO₂/SiO₂ on Si(001), by the charge", "the step X–H → bare X + H in a nearby bond, in a cell of charge +1 (X is the site's own atom), at the dangling bonds in a stack of HfO₂/SiO₂ on Si(001)", "X–H → bare X + H in a nearby bond, in a cell of charge +1 (X is the site's own atom), at the dangling bond that H114 leaves in a stack of HfO₂/SiO₂ on Si(001), and in stacks of the same bonding, by the channel's share of Ge"], "model": "The clean cell has 289 atoms and is 10.9 × 10.9 Å in the plane. It repeats 16 Å of Si, 6 Å of amorphous SiO₂, 10 Å of amorphous HfO₂ and 6 Å of amorphous SiO₂, with no vacuum. The cell is a periodic stack of 16 Å of Si(001), at its own r²SCAN lattice in the plane, and 10 Å of amorphous HfO₂, of about 9.5 g/cm³, with 6 Å of amorphous SiO₂ between them on each side. The channel's two faces have 24 Si–O and 4 Si–H bonds, and 2 Si–Si between their own atoms. The film has just enough oxygen to close every shell. The learned potentials NEP89 and PET-MAD melted the film and cooled it over about 160 ps, with restraints that kept the faces' chosen bonds, the layers and a small dipole, and kept it from crystallising. It was chosen from several such quenches for a clean gap and a weak field in the channel, in r²SCAN. r²SCAN made and undid 24 defects in it, to let it settle, and relaxed its atoms and its period. A real interface has many local structures, and this is only one model.", "method": "Plane-wave PAW DFT in our DFT code, with waves that fade out about a cutoff of 510 eV and end at 561, the one k-point (¼, ¼, ¼) and 0.01 eV of Gaussian smearing. A model of springs sketched routes for this step, with its possible partners and the sides from which they meet. A learned potential followed those, and proposed 4 routes. The meta-GGA r²SCAN took a single point at each one's top, and relaxed the ends of each, with all atoms free in a fixed lattice. It ran a climbing-image nudged elastic band of five inner images on 3 of them, and the one with about the lowest top is given, with a preference for the named bonds and for low ends. The screened hybrid HSE06 then relaxed that route's ends and band again. The values in the double range-separated hybrid HISS are single points on HSE06's structures. A charge's periodic images are removed by this study's own solution of Komsa and Pasquarello's model for layered dielectrics. A band edge is the bulk's in the same functional, lined up by the potential in its layer. Every functional's start, top and end were solved with a search for lower electronic states. This is one step at one site of one model, and another mechanism can be lower. The energies have no vibrations, tunnelling or temperature.", "known_errors": "Against 10 measured activation energies of H₂'s reaction with dangling bonds and of the H's loss, with zero-point terms, HSE06 was 0.35 eV off on average (16% of their size). That missed our marks, but beat predicting no change between like cases. The others' mean misses were: HISS 0.36 eV (17%), r²SCAN 0.39 eV (18%). At the Si and Ge of a channel, its barriers counted from H₂ in the gas were on average 0.33 eV too low (21%), and its energies to free an H atom 0.48 eV too high (18%). Some of the measured barriers count from H₂ dissolved in the oxide, which could move that first error by 0.1 eV (6%) either way. Those are all in Si, SiGe, SiC or SiO₂, and no other material's, passivant's or step's energy was checked. This stack's HSE06 barrier for holes from Si into amorphous SiO₂, as a mean over its interfaces, is 0.61 eV (14%) under the median of 4 laboratories' measurements. This stack's HSE06 barrier for holes from amorphous HfO₂ into amorphous SiO₂, as a mean over its interfaces, is 0.54 eV (53%) under the median of 2 laboratories' measurements. This stack's HSE06 barrier for electrons from the valence edge of Si into amorphous SiO₂, as a mean over its interfaces, is 0.63 eV (15%) under the median of 2 laboratories' measurements. In 162 cases drawn at random, a wider search from another seed found a top over 0.1 eV lower in r²SCAN for 11, by up to 1.05 eV (65% of its barrier). In 124 cases, VASP's r²SCAN barrier on the same structures differed by 0.01 eV on average (0.9%).", "notes": ["In HSE06, HISS and r²SCAN the start has a hole in the stack's own bands, or on atoms further from the site. Its energy then may depend on this thin cell, so no barrier or reaction energy uses it."], "conventions": "The reaction energy is the end's less the start's. Each is this route's own local minimum, with the reactants or the products side by side, and their lowest form can lie well under it. Atoms keep their numbers in the clean stack, but for added ones and the site's own H, which follow those, and z runs across the layers. Each near atom is given in one periodic image, so a bond may cross the cell's edge. An IAO charge is an atom's charge in our DFT code's intrinsic atomic orbitals. This thin cell's gap is wider than the bulk's, so it can hold a carrier on atoms that it would leave in a thick layer.", "bonds_in_HSE06": {"broken": ["Si1–Si10", "Si4–H290"], "formed": ["Si1–H290", "Si10–H290"]}, "reverse_barrier_eV": {"HSE06": 0.9, "HISS": 1.04, "r²SCAN": 0.87}, "eV over the neutral passivated site alone and a hole at the valence edge of Si": {"top": {"HSE06": 2.53, "HISS": 2.55, "r²SCAN": 2.63}, "end": {"HSE06": 1.63, "HISS": 1.51, "r²SCAN": 1.76}}, "paths": {"HSE06": {"distance_along_it_angstrom": [0.0, 0.89, 1.72, 2.27, 3.06, 3.87, 4.46], "uncorrected_energy_eV": [0.0, 0.39, 1.82, 1.85, 2.36, 1.58, 1.45], "lengths_angstrom": {"Si1–Si10": [2.41, 2.43, 2.41, 2.4, 2.56, 2.92, 3.05], "Si1–H290": [4.3, 3.55, 3.06, 2.85, 2.22, 1.64, 1.62], "Si4–H290": [1.48, 1.48, 1.52, 1.62, 2.03, 2.76, 3.02], "Si10–H290": [3.24, 2.73, 1.98, 1.66, 1.56, 1.67, 1.69]}}, "r²SCAN": {"distance_along_it_angstrom": [0.0, 1.13, 1.8, 2.13, 3.17, 3.95, 4.61], "uncorrected_energy_eV": [0.0, 0.9, 1.97, 1.93, 2.47, 1.76, 1.59], "lengths_angstrom": {"Si1–Si10": [2.41, 2.45, 2.4, 2.39, 2.56, 2.91, 3.06], "Si1–H290": [4.31, 3.29, 3.03, 3.01, 2.22, 1.65, 1.62], "Si4–H290": [1.49, 1.47, 1.55, 1.62, 2.04, 2.75, 3.04], "Si10–H290": [3.24, 2.41, 1.88, 1.67, 1.56, 1.68, 1.7]}}}, "hydrogen's_vibrations_in_r²SCAN": {"moving_atoms_with_all_others_held": ["H290"], "harmonic_modes_per_cm": {"start": [644, 733, 2156], "top": ["742i", 705, 1772], "end": [694, 982, 1566]}, "zero_point_energy_to_add_eV": {"barrier": {"H": -0.065, "D": -0.046}, "reverse_barrier": {"H": -0.047, "D": -0.034}, "reaction_energy": {"H": -0.018, "D": -0.013}}}, "rates": {"about": "Estimates as (kT/h) exp(−barrier/kT), with any zero-point term above, and with no entropy or tunnelling. They are for atoms that already lie as at that end, so the supply of a reactant isn't in them. A barrier under 0.15 eV has none, nor has a path with no top between its ends, or an end that is held or that lies over a dip. The isotope ratio is from the harmonic partition functions of the modes above. An error of 0.1 eV is a factor of 18 at 125 °C, and of 6 at 400 °C.", "reverse at 125 °C": {"log10_per_second": {"HSE06": 2.1, "HISS": 0.3, "r²SCAN": 2.5}, "spread_in_decades": 2.2, "rate_over_that_with_D_for_every_moving_H": 1.6}, "reverse at 400 °C": {"log10_per_second": {"HSE06": 6.8, "HISS": 5.7, "r²SCAN": 7.0}, "spread_in_decades": 1.3, "rate_over_that_with_D_for_every_moving_H": 1.5}}, "electrons_in_HSE06": {"gap of Si, eV": 1.13, "start": {"iao_charges": {"H290": -0.1, "Si4": 0.71, "Si1": 1.07, "Si10": -0.12}, "hirshfeld_spins": {"Si12": 0.02, "Si11": 0.02, "Si3": 0.02, "Si2": 0.01}}, "top": {"iao_charges": {"H290": 0.04, "Si4": 0.62, "Si1": 1.14, "Si10": -0.02}, "hirshfeld_spins": {"Si4": 0.57, "Si15": 0.09, "Si10": 0.09}, "localised orbitals over the valence edge of Si": [{"eV": 0.84, "spin": "up", "filling": 0.0, "largest_shares": {"Si4": 0.11, "H290": 0.09, "Si1": 0.09, "Si10": 0.08}}]}, "end": {"iao_charges": {"H290": -0.16, "Si4": 0.57, "Si1": 1.26, "Si10": 0.16}, "hirshfeld_spins": {"Si4": 0.58, "Si10": 0.1}, "localised orbitals over the valence edge of Si": [{"eV": 0.77, "spin": "down", "filling": 0.0, "largest_shares": {"Si4": 0.3, "Si10": 0.17, "Si15": 0.05, "H290": 0.04}}]}}, "ends_in_HSE06": {"start": [{"atom": "H290", "bonds_angstrom": {"Si4": 1.485}}, {"atom": "Si4", "bonds_angstrom": {"H290": 1.485, "O110": 1.632, "Si10": 2.342, "Si15": 2.351}, "bond_angles_degrees": [103.6, 103.7, 109.4, 112.0, 113.6, 113.7]}, {"atom": "Si1", "bonds_angstrom": {"O109": 1.626, "O111": 1.651, "Si9": 2.32, "Si10": 2.407}, "bond_angles_degrees": [95.7, 105.0, 107.2, 108.2, 109.2, 129.9]}, {"atom": "Si10", "bonds_angstrom": {"Si4": 2.342, "Si19": 2.358, "Si18": 2.379, "Si1": 2.407}, "bond_angles_degrees": [101.8, 102.0, 109.3, 109.8, 115.1, 118.8]}], "end": [{"atom": "H290", "bonds_angstrom": {"Si1": 1.625, "Si10": 1.695}, "bond_angles_degrees": [133.2]}, {"atom": "Si4", "bonds_angstrom": {"O110": 1.628, "Si10": 2.314, "Si15": 2.325}, "bond_angles_degrees": [103.4, 107.1, 107.2]}, {"atom": "Si1", "bonds_angstrom": {"O109": 1.603, "O111": 1.616, "H290": 1.625, "Si9": 2.281}, "bond_angles_degrees": [97.6, 106.6, 110.6, 110.9, 113.7, 116.2]}, {"atom": "Si10", "bonds_angstrom": {"H290": 1.695, "Si4": 2.314, "Si19": 2.34, "Si18": 2.345}, "bond_angles_degrees": [96.0, 96.6, 106.8, 116.6, 117.6, 119.3]}]}, "near_atoms_in_HSE06_angstrom": {"start": {"H290": [1.9, -0.95, -1.06], "Si10": [-0.02, 0.02, 1.36], "Si4": [1.26, -1.53, 0.15], "Si1": [-1.26, 1.7, 0.15], "O110": [0.17, -2.66, -0.3], "O109": [0.0, 2.7, -0.08], "O111": [-2.06, 1.59, -1.29], "Si19": [-1.32, -1.39, 2.73], "Si18": [1.42, 1.35, 2.71], "Si3": [-0.84, -3.87, 0.09], "Si2": [1.18, 3.82, 0.01], "O152": [2.28, 1.91, -2.68], "Si11": [-2.6, -2.77, 1.28], "O194": [-0.44, 2.86, -2.85], "Si243": [-1.97, 2.28, -2.76], "Si15": [2.78, -2.72, 1.48], "Si9": [-2.75, 2.73, 1.59], "O115": [4.22, 1.12, -1.14], "Si26": [0.08, 2.71, 4.11], "Si28": [0.06, -2.73, 4.12], "Si185": [3.89, 1.58, -2.65], "Si29": [2.78, 0.0, 4.12], "Si17": [-1.29, 4.13, 2.79], "Si20": [1.49, -4.12, 2.85], "H116": [-4.07, 3.98, -0.98], "Si6": [-4.56, 3.54, 0.34]}, "top, those over 0.1 Å from the start": {"H290": [0.0, 0.0, 0.0], "Si10": [-0.05, 0.05, 1.56], "Si1": [-1.3, 1.79, 0.15], "O110": [0.14, -2.6, -0.21], "Si19": [-1.39, -1.48, 2.76], "Si18": [1.5, 1.4, 2.74]}, "end, those over 0.1 Å from the start": {"H290": [-0.9, 0.4, 0.48], "Si10": [0.2, -0.18, 1.63], "Si4": [1.34, -1.62, 0.22], "Si1": [-1.39, 1.89, 0.06], "O109": [0.05, 2.56, -0.06], "O111": [-2.17, 1.74, -1.35], "Si19": [-1.34, -1.48, 2.81], "Si18": [1.49, 1.4, 2.79], "Si243": [-2.01, 2.37, -2.85], "Si15": [2.85, -2.81, 1.53]}}, "other_routes_in_r²SCAN": ["Its top lies 0.01 eV over the given one's.", "Its top lies 0.16 eV over the given one's."], "run_times": ["r²SCAN relaxation in our DFT code (289 atoms): 156 s on 16 vCPUs (AMD EPYC).", "r²SCAN single point with a search for lower states in our DFT code (289 atoms): 184 s on 32 vCPUs (AMD EPYC).", "sketches of the reaction's routes from a model of springs: 4 s on 2 vCPUs (AMD EPYC).", "searches for saddles and their ends with a learned potential, and not DFT (289 atoms): 25 s on one shared H100.", "r²SCAN single point in our DFT code, 4 runs (289 atoms): 272 to 410 s each on 16 vCPUs (AMD EPYC 9755, Intel Xeon 6975P-C).", "r²SCAN relaxation of a reaction's end in our DFT code, 8 runs (289 atoms): 239 to 996 s each on 16 vCPUs (AMD EPYC, Intel Xeon).", "r²SCAN elastic band in our DFT code, 3 runs (289 atoms): 4,722 to 11,739 s each on 32 vCPUs (Intel Xeon).", "r²SCAN single point with a search for lower states in our DFT code, 3 runs (289 atoms): 19 to 26 s each on one H100.", "HSE06 relaxation in our DFT code (289 atoms): 481 s on 32 vCPUs (AMD EPYC).", "HSE06 single point with a search for lower states in our DFT code, 4 runs (289 atoms): 65 to 88 s each on one H100.", "HSE06 relaxation of a reaction's end in our DFT code, 2 runs (289 atoms): 35 to 38 s each on one H100.", "HSE06 elastic band in our DFT code (289 atoms): 410 s on one H100.", "HISS single point with a search for lower states in our DFT code, 3 runs (289 atoms): 85 to 113 s each on one H100.", "HISS single point with a search for lower states in our DFT code (289 atoms): 100 s on one H200.", "r²SCAN displacements of hydrogen in our DFT code, 3 runs (289 atoms): 893 to 2,310 s each on 16 vCPUs (Intel Xeon, Intel Xeon 6975P-C)."]}